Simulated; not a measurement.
{"material": "amorphous Sb₁₂In₉Ge₈Se₇₁", "family": "selector and phase-change alloys", "design": {"base": "Se", "second": "Ge", "second_percent": 8, "third": "Sb", "third_percent": 12, "fourth": "In", "fourth_percent": 9}, "nominal_atomic_percent": {"Ge": 8.0, "In": 9.0, "Sb": 12.0, "Se": 71.0}, "method": "One cell of this glass. A learned potential (a NEP) made a melt of about 100 atoms at 1400 K. The DFT code then cooled it on r²SCAN+rVV10's own forces, from 1200 to 300 K at 14 K/ps under 0.3 GPa, at Γ, with large-core PAW datasets, a cutoff of 300 eV, a smearing of 0.15 eV, steps of 10 fs and a loose convergence of the electrons. It then relaxed the atoms and the volume at 0 K, with its usual datasets. One cell's values scatter about the glass's. The load was chosen to bring six trial glasses near their measured densities when a learned potential cooled them. So fast a quench leaves more disorder than a real glass has, and the composition may really crystallise or unmix. The DFT code calculated the cells in r²SCAN+rVV10 at Γ, without spin. A cell counts as relaxed if no force is over 0.15 eV/Å. A learned potential proposes how the ions follow a strain or a field, and directions in which it slides are pinned. That can leave one cell's modulus a fifth too high. The moduli are Voigt's averages, an upper bound. Neighbours are counted within 0.4 Å of the sum of their covalent radii but not across four-membered rings, and their means are over the atoms. The mean bond length averages each kind of bond's median. The formation energy is from the elements' crystals, in the same build and at the same cutoff but on their own k-meshes, with no correction. The electrons' responses are plain r²SCAN's. ε∞ and the Born charges are by perturbation theory, on a shifted 2×2×2 mesh. The spectrum is the DFT code's, of independent electrons on a 2×2×2 mesh, with the empty bands raised by HSE06's shift. Tauc's line is fitted where α is 100,000 to 400,000 per cm. The index is at 1550 nm, from that spectrum alone. The index leaves out the defects' absorption, below the Tauc gap or under 0.25 eV in r²SCAN. From that cut up to the foot of the range of Tauc's fit, or to 0.2 eV above the cut if that is higher, ε₂ is capped by a curve of Tauc's form, (1 − cut/E)², which is scaled to meet the spectrum there, so that ε₂ falls to zero with no step. That shape is a choice. The cut, and the share of ε₂ that the cap keeps, are the whole glass's. A nearly gapless cell's index can be a fifth from the others'. In plain r²SCAN this cell's gap is 1.25 eV at Γ, but 1.17 eV on the spectrum's mesh, so a gap at Γ overstates its band gap.", "check_against_measurements": "None of these values has been checked against measurements.", "atoms_in_the_cell": {"Ge": 8, "In": 9, "Sb": 13, "Se": 73}, "density_g_per_cm3": 4.71, "youngs_modulus_gpa": null, "mean_coordination": 2.738, "mean_bond_length_angstrom": 2.537, "formation_energy_ev_per_atom": -0.198, "static_dielectric_constant": 16.868, "refractive_index": 2.835, "tauc_gap_ev": null, "bulk_modulus_gpa": null, "shear_modulus_gpa": null, "electronic_dielectric_constant": 8.243, "hse06_gap_between_levels_at_gamma_ev": 1.675, "failures": [], "structure_relaxed_by_dft": {"cubic_cell_side_angstrom": 14.674, "positions_angstrom": {"Ge": [[1.421, 12.493, 13.961], [6.683, 10.68, 4.379], [3.388, 10.627, 4.127], [2.599, 0.751, 14.665], [5.818, 14.351, 9.927], [12.548, 12.429, 9.119], [0.653, 3.71, 0.848], [8.158, 3.205, 3.011]], "In": [[9.356, 9.869, 8.209], [7.173, 3.367, 9.105], [10.756, 6.013, 8.522], [13.336, 6.367, 1.086], [6.272, 7.252, 9.196], [10.085, 4.562, 5.558], [5.833, 11.021, 8.16], [5.91, 5.027, 5.47], [9.272, 14.402, 10.159]], "Sb": [[12.442, 10.209, 0.933], [14.15, 3.85, 7.971], [5.615, 0.504, 5.251], [12.911, 8.527, 12.304], [0.278, 9.229, 6.302], [9.719, 5.587, 0.486], [10.129, 0.046, 1.849], [11.616, 13.258, 13.117], [6.176, 0.208, 1.391], [5.807, 5.799, 0.189], [0.996, 3.439, 11.412], [9.125, 7.7, 11.895], [2.38, 6.249, 13.242]], "Se": [[14.084, 3.215, 4.563], [7.229, 13.245, 11.423], [4.565, 1.424, 10.941], [4.292, 12.988, 8.746], [11.517, 9.904, 6.647], [4.543, 6.958, 2.167], [1.616, 8.024, 2.926], [14.383, 14.614, 6.809], [5.258, 11.73, 0.435], [0.494, 1.416, 1.238], [12.994, 14.39, 10.398], [7.575, 2.374, 0.894], [9.586, 3.646, 8.038], [7.719, 5.475, 2.675], [5.049, 12.323, 3.788], [10.384, 12.422, 0.703], [12.992, 1.83, 6.49], [11.085, 7.105, 2.056], [4.583, 8.904, 7.267], [10.943, 6.064, 12.764], [14.208, 10.783, 9.483], [7.685, 9.502, 2.52], [10.843, 10.446, 4.452], [14.372, 8.542, 14.62], [12.393, 12.033, 3.681], [7.625, 5.815, 10.956], [13.809, 12.39, 0.232], [10.464, 3.002, 3.522], [7.531, 11.065, 0.777], [3.754, 1.338, 6.897], [5.032, 8.911, 4.825], [3.806, 8.241, 9.788], [12.401, 4.173, 9.99], [11.372, 0.997, 9.252], [12.142, 5.895, 6.313], [1.446, 2.194, 4.238], [1.948, 11.24, 5.865], [4.601, 7.536, 13.349], [2.152, 6.814, 8.754], [7.372, 0.689, 8.366], [1.868, 7.171, 6.43], [0.334, 5.168, 2.726], [7.226, 2.673, 5.202], [10.355, 11.888, 9.873], [7.274, 9.791, 9.96], [3.098, 4.914, 11.124], [11.033, 8.239, 9.852], [13.633, 4.447, 14.041], [2.435, 10.536, 12.978], [6.395, 2.767, 11.52], [8.457, 7.345, 7.504], [4.578, 11.468, 12.857], [5.314, 4.888, 8.007], [1.031, 2.146, 9.203], [7.904, 14.013, 3.151], [2.828, 3.254, 5.925], [4.077, 5.213, 3.674], [9.558, 0.413, 12.821], [8.17, 6.493, 5.174], [1.464, 14.403, 12.621], [7.926, 7.41, 14.6], [2.426, 10.074, 2.065], [14.013, 10.909, 11.818], [14.196, 8.68, 3.872], [4.433, 1.203, 3.069], [7.76, 11.479, 6.364], [2.86, 4.09, 14.641], [14.289, 5.525, 10.502], [12.897, 12.794, 6.778], [10.96, 9.821, 13.463], [2.557, 13.206, 1.209], [11.568, 14.21, 3.968], [11.715, 1.118, 13.662]]}}, "notes_on_the_results": {"why_null": "Values of tauc_gap_ev that aren't known to be sound are left out. Values of youngs_modulus_gpa, bulk_modulus_gpa and shear_modulus_gpa that aren't known to be sound are left out."}, "run_times": ["melt and quench on a learned NEP in LAMMPS, and an anneal on PET-MAD-S 1.6, of which only 4 hot melts are used here, 6 runs (97 to 103 atoms): 2,273 to 2,502 s each on 4 vCPUs (AMD EPYC).", "r²SCAN+rVV10 dynamics in the DFT code, for one of a quench's four stages, 16 runs (97 to 103 atoms): 211 to 333 s each on one H100.", "r²SCAN+rVV10 relaxation, 4 runs (97 to 103 atoms): 127 to 156 s each on 8 vCPUs (Intel Xeon).", "r²SCAN optical spectrum and HSE06 levels in the DFT code, 4 runs (97 to 103 atoms): 139 to 210 s each on 16 vCPUs (AMD EPYC).", "r²SCAN+rVV10 elastic constants in the DFT code, with the ions' moves proposed by the learned potential PET-MAD-S 1.6, 4 runs (97 to 103 atoms): 187 to 353 s each on 16 vCPUs (AMD EPYC, Intel Xeon).", "r²SCAN response to a field in the DFT code, 4 runs (97 to 103 atoms): 20 to 26 s each on one H100.", "r²SCAN+rVV10 force constants in the DFT code, along moves proposed by the learned potential PET-MAD-S 1.6, 4 runs (97 to 103 atoms): 152 to 291 s each on 16 vCPUs (AMD EPYC, Intel Xeon)."]}